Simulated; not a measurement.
{"formula": "Sc4In2CN", "space_group": "P-3m1", "property": "orbital make-up of the electronic states", "method": {"name": "r²SCAN, with Löwdin's projections of the states", "program": "our DFT code", "known_error": "In our tests on 61 crystals, our DFT code and VASP agreed within 0.05 eV on a centre and 1 point on a share nine times in ten, but another choice of orbitals often changes a share by 10 to 60% of itself, and typically moves a centre by 0.1 eV, or by 0.3 for an early metal's d and 0.7 for a metal's p."}, "notes": ["Our DFT code projects the states on free atoms' orbitals, made orthogonal by Löwdin's method, and our own script averages over energy, so counts and shares are approximate.", "A shell's centre is the mean energy of the middle 80% of its filled states, over all its element's atoms, and its marks are the means around their 10% and 90% points. Its count includes its share of the bonds, so a formally empty shell has one too.", "What a shell has below the lowest energy that is counted, as in the 2s bands of N, O and F, is left out, so its count can be short.", "Energies are from the Fermi level, and states are counted down to −12 eV, or −17 for In 5s. A shell may have gaps between its marks, so its centre is a mean and needn't be a level. Weight in a distant band can pull a mark far out, and the centre too.", "Densities of states are of both spins, and are converged to about 5%, except beside narrow peaks and in dips. Those at the Fermi level are averaged over about 0.1 eV, so beside a steep edge they take in its tail.", "The rest of the states lies in shells that aren't named, such as most elements' outer s, or in no orbital, as between the atoms. Most metals' empty p shells aren't projected on, so their neighbours' counts and shares take in part of that weight.", "The d shell of Sc is wide enough to take in part of the neighbours' states, so its weight in the filled states and at the Fermi level can be too high.", "These states are calculated without spin–orbit coupling, which would split In 5p."], "values": {"filled_shells": {"Sc 3d": {"electrons_per_atom": 1.7, "centre_eV": -2.18, "lower_mark_eV": -5.7, "upper_mark_eV": -0.3}, "In 5s": {"electrons_per_atom": 1.3, "centre_eV": -5.05, "lower_mark_eV": -7.7, "upper_mark_eV": -1.9}, "In 5p": {"electrons_per_atom": 2.3, "centre_eV": -2.09, "lower_mark_eV": -6.1, "upper_mark_eV": -0.5}, "C 2p": {"electrons_per_atom": 3.5, "centre_eV": -2.15, "lower_mark_eV": -3.3, "upper_mark_eV": -1.2}, "N 2p": {"electrons_per_atom": 4.2, "centre_eV": -4.08, "lower_mark_eV": -5.0, "upper_mark_eV": -3.4}}, "states_at_the_fermi_level_per_eV_per_atom": 0.43, "mean_states_per_eV_per_atom_in_ranges_from_the_fermi_level": {"−1.5 to 0 eV": 0.57, "−0.3 to 0 eV": 0.39, "0 to 0.3 eV": 0.46, "0 to 1.5 eV": 0.41}, "shares_at_the_fermi_level_percent": {"Sc 3d": 73, "In 5p": 18, "In 5s": 3, "N 2p": 1, "the rest": 4}, "states_at_the_fermi_level_per_eV_per_atom_of_its_element": {"Sc 3d": 0.64, "In 5s": 0.053, "In 5p": 0.32, "C 2p": 0.016, "N 2p": 0.03}}, "structure": {"cell": {"a": 3.307, "c": 15.052}, "sites": [["Sc", "2d", "1/3", "2/3", 0.0817], ["Sc", "2d", "1/3", "2/3", 0.4207], ["In", "2d", "1/3", "2/3", 0.7469], ["C", "1a", 0, 0, 0], ["N", "1b", 0, 0, 0.5]], "relaxed_in": "r²SCAN", "starting_structure": "a calculated one from the Open Quantum Materials Database"}, "ground_state": {"method": "r²SCAN", "program": "our DFT code", "energy_above_hull_meV_per_atom": 59, "magnetic_order": "none"}, "notes_on_the_results": {"notes": ["Within 1.5 eV of the Fermi level the density of states, per eV and atom and averaged over about 0.1 eV, is highest (0.81) at −1.40 eV. It stays above half of that from −2.18 to −0.33 eV, which reaches beyond those 1.5 eV. Within 1.5 eV of the Fermi level it is lowest (0.33) at +1.05 eV."]}, "run_times": {"this_property": ["Our DFT code, r²SCAN single point with density of states (8 atoms, 432 k-points, 2,645-point k-mesh for the density of states): 12 s on 16 vCPUs (AMD EPYC)."]}}